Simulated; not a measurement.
{"formula": "SrCaAu2As2", "space_group": "P-3m1", "property": "orbital make-up of the electronic states", "method": {"name": "r²SCAN, with Löwdin's projections of the states", "program": "our DFT code", "known_error": "In our tests on 61 crystals, our DFT code and VASP agreed within 0.05 eV on a centre and 1 point on a share nine times in ten, but another choice of orbitals often changes a share by 10 to 60% of itself, and typically moves a centre by 0.1 eV, or by 0.3 for an early metal's d and 0.7 for a metal's p."}, "notes": ["Our DFT code projects the states on free atoms' orbitals, made orthogonal by Löwdin's method, and our own script averages over energy, so counts and shares are approximate.", "A shell's centre is the mean energy of the middle 80% of its filled states, over all its element's atoms, and its marks are the means around their 10% and 90% points. Its count includes its share of the bonds, so a formally empty shell has one too.", "Energies are from the Fermi level, and states are counted down to −12 eV, or −17 for As 4s and As 4p. A shell may have gaps between its marks, so its centre is a mean and needn't be a level. Weight in a distant band can pull a mark far out, and the centre too.", "Densities of states are of both spins, and are converged to about 5%, except beside narrow peaks and in dips. Those at the Fermi level are averaged over about 0.1 eV, so beside a steep edge they take in its tail.", "The rest of the states lies in shells that aren't named, such as most elements' outer s, or in no orbital, as between the atoms. Most metals' empty p shells aren't projected on, so their neighbours' counts and shares take in part of that weight.", "The empty d shells of Sr and Ca are projected on for the shares, and not for the counts.", "The d shells of Sr and Ca are wide enough to take in part of the neighbours' states, so their weight at the Fermi level can be too high.", "These states are calculated without spin–orbit coupling, which would split Au 5d."], "structure": {"cell": {"a": 4.449, "c": 8.232}, "sites": [["Sr", "1a", 0, 0, 0], ["Ca", "1b", 0, 0, 0.5], ["Au", "2d", "1/3", "2/3", 0.2674], ["As", "2d", "1/3", "2/3", 0.7426]], "relaxed_in": "r²SCAN", "starting_structure": "a calculated one from the Open Quantum Materials Database"}, "values": {"filled_shells": {"Au 5d": {"electrons_per_atom": 9.7, "centre_eV": -5.48, "lower_mark_eV": -6.5, "upper_mark_eV": -3.9}, "As 4s": {"electrons_per_atom": 1.8, "centre_eV": -11.72, "lower_mark_eV": -12.4, "upper_mark_eV": -6.3}, "As 4p": {"electrons_per_atom": 4.5, "centre_eV": -3.54, "lower_mark_eV": -6.7, "upper_mark_eV": -1.5}}, "states_at_the_fermi_level_per_eV_per_atom": 0.033, "mean_states_per_eV_per_atom_in_ranges_from_the_fermi_level": {"−1.5 to 0 eV": 0.12, "−0.3 to 0 eV": 0.029, "0 to 0.3 eV": 0.034, "0 to 1.5 eV": 0.42}, "shares_at_the_fermi_level_percent": {"As 4p": 44, "Au 5d": 14, "Sr 4d": 7, "As 4s": 7, "Ca 3d": 6, "the rest": 23}, "states_at_the_fermi_level_per_eV_per_atom_of_its_element": {"Sr 4d": 0.014, "Ca 3d": 0.012, "Au 5d": 0.014, "As 4s": 0.006, "As 4p": 0.043}}, "ground_state": {"method": "r²SCAN", "program": "our DFT code", "energy_above_hull_meV_per_atom": 0, "magnetic_order": "none"}, "notes_on_the_results": {"notes": ["Within 1.5 eV of the Fermi level the density of states, per eV and atom and averaged over about 0.1 eV, is highest (0.83) at +0.70 eV. It stays above half of that from +0.48 to +1.23 eV. Within 1.5 eV of the Fermi level it is lowest (0.023) at −0.05 eV."]}, "run_times": {"this_property": ["Our DFT code, r²SCAN single point with density of states, 2 runs (6 atoms, 405 k-points, 2,312-point k-mesh for the density of states): 12 to 13 s each on 16 vCPUs (AMD EPYC).", "Of these, the runs added for the analysis of the shells (methods run: r²SCAN) used 3.5 vCPU-minutes.", "Of these, the runs added for the analysis of the Fermi level (methods run: r²SCAN) used 3.2 vCPU-minutes.", "A calculation may also rest on runs that weren't added for it."]}}